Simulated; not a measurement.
{"formula": "C16H18RuS2", "space_group": "P-1", "property": "refractive index and optical absorption", "method": {"name": "r²SCAN+rVV10 by independent particles, moved to HSE06's gap, without excitons, local fields, phonons or spin–orbit coupling", "program": "dft", "known_error": "In our tests on three crystals of molecules or rare-gas atoms the refractive index was 6 to 9% too high, partly because their relaxed cells are denser than the measured ones."}, "notes": ["If this gap lies between the filled and the empty d levels of Ru, excitations within that shell can absorb light far below it.", "The onsets rest on HSE06's gap, which is too narrow in such crystals, and leave out excitons, which lower a real edge and so take back much of that error, or reverse it. In our two tests, that gap lay 0.3 and 0.4 eV above the measured edge of absorption.", "The remaining notes are on the crystal's structure and ground state.", "In a crystal of molecules, the gap in r²SCAN+rVV10 was typically 35 to 45% narrower than by G₀W₀ in our tests."], "values": {"refractive_index_at_long_wavelengths": 1.96, "electronic_permittivity": 3.83, "refractive_index_at_589_nm": 2.04, "refractive_index_at_589_nm_by_polarisation": {"at 39° from c": 1.92, "at 42° from b": 2.01, "at 51° from c": 2.17}, "birefringence_at_long_wavelengths": 0.214, "birefringence_at_589_nm": 0.25, "abbe_number": 14, "onset_of_direct_absorption_at_1_per_μm_eV": 3.06, "onset_above_band_gap_eV": 0.16, "onset_of_direct_absorption_at_10_per_μm_eV": 3.71, "direct_absorption_at_589_nm_per_μm": 0, "efficiency_of_an_ideal_solar_cell_0.5_μm_thick_by_direct_absorption_percent": 3.9}, "structure": {"cell": {"a": 8.05, "b": 9.519, "c": 10.113, "alpha": 65.75, "beta": 83.82, "gamma": 76.96}, "sites": [["Ru", "2i", 0.086, 0.3922, 0.3889], ["C", "2i", 0.0188, 0.6815, 0.7608], ["C", "2i", 0.0416, 0.5137, 0.8233], ["C", "2i", 0.0564, 0.8353, 0.2958], ["C", "2i", 0.0766, 0.9639, 0.1665], ["C", "2i", 0.1022, 0.5548, 0.1579], ["C", "2i", 0.1438, 0.2249, 0.2837], ["C", "2i", 0.2014, 0.7184, 0.3545], ["C", "2i", 0.2144, 0.4115, 0.8638], ["C", "2i", 0.2369, 0.9798, 0.1035], ["C", "2i", 0.2659, 0.4578, 0.2028], ["C", "2i", 0.2911, 0.2923, 0.2629], ["C", "2i", 0.3628, 0.737, 0.2934], ["C", "2i", 0.3814, 0.869, 0.1687], ["C", "2i", 0.4275, 0.7871, 0.8392], ["C", "2i", 0.4444, 0.7804, 0.5905], ["C", "2i", 0.4664, 0.1901, 0.3006], ["H", "2i", 0.0347, 0.9476, 0.8838], ["H", "2i", 0.0864, 0.6815, 0.117], ["H", "2i", 0.1281, 0.7363, 0.7408], ["H", "2i", 0.157, 0.0985, 0.3391], ["H", "2i", 0.2258, 0.3574, 0.9817], ["H", "2i", 0.234, 0.3188, 0.8231], ["H", "2i", 0.2483, 0.0806, 0.0035], ["H", "2i", 0.3147, 0.4789, 0.8181], ["H", "2i", 0.3054, 0.8699, 0.8146], ["H", "2i", 0.3197, 0.8593, 0.5642], ["H", "2i", 0.3721, 0.5141, 0.1938], ["H", "2i", 0.4036, 0.6672, 0.8916], ["H", "2i", 0.4244, 0.6596, 0.6322], ["H", "2i", 0.4502, 0.0678, 0.3494], ["H", "2i", 0.4737, 0.6478, 0.3445], ["H", "2i", 0.4805, 0.1996, 0.5097], ["H", "2i", 0.5075, 0.8847, 0.1234], ["H", "2i", 0.4919, 0.8083, 0.9168], ["S", "2i", 0.144, 0.1803, 0.6203], ["S", "2i", 0.1773, 0.5397, 0.5015]], "relaxed_in": "r²SCAN+rVV10", "starting_structure": "a measured one from the Crystallography Open Database"}, "ground_state": {"method": "r²SCAN+rVV10", "program": "dft", "energy_above_hull_meV_per_atom": 157, "magnetic_order": "none"}, "notes_on_the_results": {"notes": ["Every transition is moved up by 0.87 eV, which makes the least direct gap 2.94 eV, as in HSE06. The band gap in HSE06 is 2.91 eV, and without phonons nothing is absorbed between the two.", "The transition across r²SCAN+rVV10's least direct gap, at Γ, is forbidden or nearly so: its Kane energy 2|p|²/m is under 0.01 eV. The first transition at that point whose mean Kane energy is 1 eV or more lies 1.82 eV higher.", "Some polarisation reaches 1 per μm at 3.02 eV, and at 3.58 eV all of them do, a spread of 0.56 eV. The first polarisation lies at 20° from b and the last at 53° from c, 67° apart.", "Up to 10 eV, the mean ε₂, smoothed by 0.1 eV, has peaks of 0.74 at 3.2 eV, 3.3 at 4.8 eV, 4.2 at 5.8 eV and 3.1 at 7.5 eV.", "Sunlight (AM1.5G) offers 2.4 mA/cm² above the band gap of 2.91 eV, of which a film 500 nm thick on a mirror, with no reflection at its front, absorbs 1.6. With only the radiative loss of a perfect absorber with that gap, a film's efficiency would be 3.9%.", "The remaining notes are on the crystal's structure and ground state.", "Its volume ends 6% smaller than in the measured structure from which it began. The calculation leaves out thermal and zero-point expansion."]}, "run_times": {"this_property": ["HSE06 single point with band energies (74 atoms, 18 k-points, bands at 6 k-points): 1.9 min on 32 vCPUs (Intel Xeon).", "r²SCAN+rVV10 single point with independent-particle optics (74 atoms, 36 k-points, 292 bands, k·p interpolation between the k-points): 2.2 min on 16 vCPUs (Intel Xeon).", "r²SCAN+rVV10 single point with independent-particle optics (74 atoms, 36 k-points, 1 k-point for the optics, 104 empty bands): 72 s on 16 vCPUs (Intel Xeon).", "Together these used 1.9 vCPU-hours."]}}